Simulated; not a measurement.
{"material": "A free film of α-PbO₂-type (Pbcn) GeO2 with (100) faces, 2 layers of cations thick, at its crystal's own lattice, bare", "series": ["A free film of a compound in the phase α-PbO₂-type (Pbcn) with (100) faces, 2 layers of cations thick, at its crystal's own lattice, bare. What changes is the compound.", "A free film of α-PbO₂-type (Pbcn) GeO2 with (100) faces, at its crystal's own lattice, bare. What changes is the thickness."], "method": "Plane-wave PAW DFT in VASP 6.6.1, with static nuclei and a 600 eV cutoff, on a neutral periodic film of Ge4O8 with 14 Å of vacuum and a dipole correction. It was cut from the crystal's r²SCAN+rVV10 structure (indexed on a cell of 4.305, 5.324 and 4.773 Å at 90.0°, 90.0° and 90.0°), with a face of 4.773 × 5.324 Å at 90.0°. Energies are on a 2×3 k-mesh that is shifted off Γ. Levels are on a 4×4 one with Γ, which can miss a band's edge, and so are HSE06's energies, as differences from r²SCAN+rVV10's. One-shot HSE06 is HSE06's energy and levels on r²SCAN+rVV10's orbitals, without self-consistency. There is no vibrational energy, substrate or electrode. The learned potential PET-MAD, with an electrostatic term of ours, relaxed 173 arrangements of a face on 1 cut between the layers of cations, with the inside held, and then 16 whole films. With its steps, r²SCAN+rVV10 relaxed 2 structures, and this is the lowest. The others ended +0.00 eV from it. One that only DFT keeps may have little or no barrier against leaving its phase. No larger cell was searched, and no other phase unless the film fell into it. Every atom was free, with no symmetry. The other functionals' values are single points on that structure and on its crystal's. By our own marks, a film keeps its phase if at most a twentieth of its middle layers' bonds break, as few are new, and as vectors they lie within 0.35 Å of the crystal's on average. A bond that moves by over 1.2 Å counts as broken.", "known_errors": ["r²SCAN+rVV10's bare surface energies, as means over Wulff shapes, against 17 measured on oxides, nearly all by calorimetry on powders: 28% off on average (our mark is 25%), and 7 are too large in size; the changes between them are 79% off (mark 50%), and 37 of 49 go the right way. This missed our marks. The measurements disagree too: monoclinic ZrO2 has 3.45 J/m² by its heat of solution (Radha et al., 2009), and 1.93 by that of adsorbing water (Drazin and Castro, 2015).", "r²SCAN+rVV10's shifts of the outer atoms, against 18 from diffraction on TiO2, Al2O3, MgO and ZnO: 64% off on average (our mark is 40%), and 12 are too large in size; 16 of 18 have the right sign. This missed our marks.", "The crystals' ionisation energies in HSE06, one-shot or self-consistent, against 9 from photoemission on oxides and GaN: 7% off on average (our mark is 10%), and 3 are too large in size; the changes between them are 71% off (mark 50%), and 24 of 27 go the right way. This missed our marks.", "A search with twice the effort, from another seed, found a lower form, by over 0.02 J/m², in 0 of 40 bare films that keep their phase. The largest gain was 0.00 J/m², or 0% of their mean surface energy.", "The records give the forms so found, but a film with no such start may have missed as much.", "In PBEsol, Quantum ESPRESSO's energies for each area differ from VASP's by 1.1% on average, in 82 of our bare films.", "On average over the 15 of our bare GeO2 films that had both, one-shot HSE06 differs from self-consistent HSE06 by 0.5% in the energy for each area, +0.01 eV (+0.1%) in the ionisation energy and -0.02 eV (-0.6%) in the gap."], "doubts": ["Some of these results are doubtful; see the notes after them."], "thickness_at_the_crystal's_density_nm": 0.43, "r²SCAN+rVV10_phase": "Of the 12 bonds that its middle has as cut, it has broken 0, and it has made 0 new. As vectors they lie 0.38 Å from the crystal's. The coordination there is 4.4. So it narrowly fails our marks, and is counted as having left its phase, though it may only be a distorted form of that.", "energies": {"about": "The film's energy over that of its crystal, for the area of its two faces, so it's their mean.", "excess_energy_J_per_m2": {"r²SCAN+rVV10": 1.872, "r²SCAN": 1.614, "PBEsol": 1.432, "LDA": 1.706, "one-shot HSE06": 1.407, "HSE06": 1.4, "spread_as_percent_of_the_main_value": 25}, "the_compound's_usual_phase": "rutile (P4₂/mnm)", "the_film's_energy_over_that_phase's_crystal_meV_per_cation": {"r²SCAN+rVV10": 1584.5, "r²SCAN": 1388.3, "PBEsol": 1233.2, "LDA": 1444.4, "one-shot HSE06": 1230.9, "HSE06": 1225.1}, "its_own_crystal's_part_of_that_meV_per_cation": {"r²SCAN+rVV10": 99.7, "r²SCAN": 108.8, "PBEsol": 98.0, "LDA": 91.3, "one-shot HSE06": 115.0, "HSE06": 114.9}}, "r²SCAN+rVV10_stress": {"about": "The film's stress beyond its crystal's, as the mean of its two faces. It's positive where a face would shrink, and x is along the cell's first axis.", "excess_stress_N_per_m": {"xx": -7.23, "yy": -1.79, "xy": 0.0}}, "levels_eV": {"the_top's_vacuum_over_the_bottom's": {"r²SCAN+rVV10": 0.0, "r²SCAN": 0.0, "PBEsol": 0.0, "LDA": 0.0, "HSE06": 0.0}, "about_the_edges": "Against the vacuum beside each face. The film's own edges are its last filled and first empty levels, wherever in the film they lie.", "the_film's_own_edges": {"r²SCAN+rVV10": {"top": {"ionisation_energy": 8.48, "electron_affinity": 5.74}, "bottom": {"ionisation_energy": 8.48, "electron_affinity": 5.74}, "gap": 2.74}, "one-shot HSE06": {"top": {"ionisation_energy": 9.36, "electron_affinity": 5.4}, "bottom": {"ionisation_energy": 9.36, "electron_affinity": 5.4}, "gap": 3.96}, "HSE06": {"top": {"ionisation_energy": 9.36, "electron_affinity": 5.41}, "bottom": {"ionisation_energy": 9.36, "electron_affinity": 5.41}, "gap": 3.95}}}, "r²SCAN+rVV10_structure": {"about": "Coordinations are Hoppe's effective ones, with their weighted bond lengths. An anion's charge is Bader's, with its hydrogens'. A face's anions are those down to 1.2 Å under its outer layer of cations.", "space_group_within_0.05_A": "Pca2_1", "its_cut_leaves_two_like_faces": true, "the_crystal": {"coordination": 6.0, "bond_A": 1.89, "bader_charge_e": 2.59, "anions": ["8 O on 3 cations at 1.89 Å, -1.29 e"]}, "layers_of_cations_from_the_top": {"coordination": [4.4, 4.4], "bond_A": [1.801, 1.801], "bader_charge_e": [2.46, 2.46]}, "spacings_between_them_A": [1.983], "their_changes_from_the_crystal's_percent": [-7.9], "each_face's_anions_and_any_foreign_ones_inside": {"top": ["2 O on 2 cations at 1.75 Å, -1.18 e", "2 O on 3 cations at 1.91 Å, -1.28 e"], "bottom": ["2 O on 2 cations at 1.75 Å, -1.18 e", "2 O on 3 cations at 1.91 Å, -1.28 e"]}, "cell_A": [[4.773, 0.0, 0.0], [0.0, 5.324, 0.0], [0.0, 0.0, 18.1]], "fractional_positions": {"O": "0.5616 0.4360 0.6138; 0.0616 0.5653 0.6137; 0.4189 0.1122 0.5122; 0.9189 0.8887 0.5122; 0.4189 0.6122 0.4878; 0.9189 0.3887 0.4878; 0.5616 0.9356 0.3863; 0.0616 0.0649 0.3862", "Ge": "0.2711 0.3883 0.5548; 0.7711 0.6126 0.5548; 0.2711 0.8882 0.4452; 0.7711 0.1126 0.4452"}}, "notes_on_the_results": {"doubts": ["This film narrowly fails our marks, and is counted as having left its phase, though it may only be a distorted form of that. So its energy for each area may not be that phase's surface energy. "]}, "run_times": ["a crystal's r²SCAN+rVV10 relaxation in VASP, with steps from PET-MAD, 2 runs (6 to 12 atoms): 347 to 884 s each on 16 vCPUs (AMD EPYC).", "a search of the faces with the learned potential PET-MAD, 2 runs (12 atoms): 77 to 95 s each on 16 vCPUs (Intel Xeon).", "a film's r²SCAN+rVV10 relaxation in VASP, with steps from PET-MAD, 2 runs (12 atoms): 350 to 923 s each on 8 vCPUs (Intel Xeon).", "a film's single points in VASP, in r²SCAN+rVV10, r²SCAN, PBEsol and the LDA, with Bader's charges by critic2 (12 atoms): 299 s on 8 vCPUs (Intel Xeon).", "a film's one-shot HSE06 single point in VASP, after one in r²SCAN+rVV10 (12 atoms): 388 s on 16 vCPUs (AMD EPYC).", "a film's HSE06 single point in VASP, after one in r²SCAN+rVV10 (12 atoms): 1,635 s on 16 vCPUs (AMD EPYC).", "a crystal's single points in VASP, in r²SCAN+rVV10, r²SCAN, PBEsol and the LDA, with Bader's charges by critic2 (12 atoms): 358 s on 8 vCPUs (Intel Xeon).", "a crystal's one-shot HSE06 single point in VASP, after one in r²SCAN+rVV10, 3 runs (6 to 12 atoms): 287 to 1,395 s each on 16 vCPUs (AMD EPYC, Intel Xeon).", "a crystal's HSE06 single point in VASP, after one in r²SCAN+rVV10, 3 runs (6 to 12 atoms): 4,934 to 8,954 s each on 32 vCPUs (AMD EPYC).", "a crystal's single points in VASP, in r²SCAN+rVV10, r²SCAN, PBEsol and the LDA, with Bader's charges by critic2, 2 runs (6 to 12 atoms): 267 to 441 s each on 16 vCPUs (AMD EPYC)."]}